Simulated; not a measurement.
{"formula": "Cs2KRhI6", "space_group": "Fm-3m", "property": "band gap", "method": {"name": "HSE06, without phonons or spin–orbit coupling, but for the values that name the coupling", "program": "dft", "known_error": "In our tests on 13 compounds of Ru, Rh or Os without moments, to which it gave under 2.3 eV, HSE06's gap was always wider than the measured one, by 0.35 eV on average."}, "notes": ["The change that spin–orbit coupling makes to the gap is from HSE06 made self-consistent with it."], "structure": {"cell": {"a": 11.886}, "sites": [["Cs", "8c", 0.25, 0.25, 0.25], ["K", "4a", 0, 0, 0], ["Rh", "4b", 0.5, 0.5, 0.5], ["I", "24e", 0.2745, 0, 0]], "relaxed_in": "r²SCAN+rVV10", "starting_structure": "a calculated one from the Alexandria database"}, "values": {"band_gap_eV": 1.93, "gap_type": "indirect, but nearly direct", "valence_top_at": "Γ", "conduction_bottom_at": "X", "least_direct_gap_eV": 1.95, "least_direct_gap_at": "X", "band_gap_with_spin_orbit_eV": 1.76, "gap_type_with_spin_orbit": "indirect", "least_direct_gap_with_spin_orbit_eV": 1.89}, "ground_state": {"method": "r²SCAN+rVV10", "program": "dft", "energy_above_hull_meV_per_atom": 59, "band_gap_eV": 1.29, "band_gap_with_spin_orbit_eV": 1.13, "magnetic_order": "none"}, "run_times": {"this_property": ["HSE06 single point, 2 runs (10 atoms): 8 s (2×2×2 k-mesh) and 36 s (4×4×4 k-mesh) on 16 vCPUs (Intel Xeon).", "HSE06+SOC single point (10 atoms, 2×2×2 k-mesh): 59 s on 16 vCPUs (Intel Xeon).", "Together these used 27 vCPU-minutes."]}}